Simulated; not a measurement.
{"formula": "NiPd4Ag", "space_group": "P4/mmm", "property": "orbital make-up of the electronic states", "method": {"name": "r²SCAN, with Löwdin's projections of the states", "program": "our DFT code", "known_error": "In our tests on 61 crystals, our DFT code and VASP agreed within 0.05 eV on a centre and 1 point on a share nine times in ten, but another choice of orbitals often changes a share by 10 to 60% of itself, and typically moves a centre by 0.1 eV, or by 0.3 for an early metal's d and 0.7 for a metal's p."}, "notes": ["Our DFT code projects the states on free atoms' orbitals, made orthogonal by Löwdin's method, and our own script averages over energy, so counts and shares are approximate.", "A shell's centre is the mean energy of the middle 80% of its filled states, over all its element's atoms, and its marks are the means around their 10% and 90% points. Its count includes its share of the bonds, so a formally empty shell has one too.", "Energies are from the Fermi level, and states are counted down to −12 eV. A shell may have gaps between its marks, so its centre is a mean and needn't be a level. Weight in a distant band can pull a mark far out, and the centre too.", "Densities of states are of both spins, and are converged to about 5%, except beside narrow peaks and in dips. Those at the Fermi level are averaged over about 0.1 eV, so beside a steep edge they take in its tail.", "The rest of the states lies in shells that aren't named, such as most elements' outer s, or in no orbital, as between the atoms. Most metals' empty p shells aren't projected on, so their neighbours' counts and shares take in part of that weight.", "The remaining notes are on the crystal's structure and ground state.", "r²SCAN can give a metal moments that are too large, or that the real one lacks, and can choose the wrong order."], "caution": "The crystal's structure or ground state is in some doubt; see the notes after the results.", "structure": {"cell": {"a": 2.775, "c": 11.398}, "sites": [["Ni", "1a", 0, 0, 0], ["Pd", "2g", 0, 0, 0.3192], ["Pd", "2h", 0.5, 0.5, 0.1454], ["Ag", "1d", 0.5, 0.5, 0.5]], "relaxed_in": "r²SCAN", "starting_structure": "a calculated one from the Alexandria database"}, "values": {"filled_shells": {"Ni 3d": {"electrons_per_atom": 8.7, "centre_eV": -2.15, "lower_mark_eV": -4.3, "upper_mark_eV": -0.6}, "Pd 4d": {"electrons_per_atom": 9.4, "centre_eV": -2.53, "lower_mark_eV": -4.7, "upper_mark_eV": -0.6}, "Ag 4d": {"electrons_per_atom": 9.8, "centre_eV": -4.32, "lower_mark_eV": -5.5, "upper_mark_eV": -2.3}}, "states_at_the_fermi_level_per_eV_per_atom": 0.61, "mean_states_per_eV_per_atom_in_ranges_from_the_fermi_level": {"−1.5 to 0 eV": 1.71, "−0.3 to 0 eV": 0.77, "0 to 0.3 eV": 0.64, "0 to 1.5 eV": 0.44}, "shares_at_the_fermi_level_percent": {"Pd 4d": 59, "Ni 3d": 24, "Ag 4d": 2, "the rest": 15}, "states_at_the_fermi_level_per_eV_per_atom_of_its_element": {"Ni 3d": 0.87, "Pd 4d": 0.54, "Ag 4d": 0.059}}, "ground_state": {"method": "r²SCAN", "program": "our DFT code", "energy_above_hull_meV_per_atom": 6, "magnetic_order": "ferromagnetic", "kind_of_order_is_decided_in_this_method": false}, "notes_on_the_results": {"notes": ["Within 1.5 eV of the Fermi level the density of states, per eV and atom and averaged over about 0.1 eV, is highest (2.27) at −0.95 eV. Within 1.5 eV of the Fermi level it is lowest (0.25) at the upper end of that range.", "The remaining notes are on the crystal's structure and ground state.", "The magnetic order is undecided, since the lowest states are too close to rank with confidence."]}, "run_times": {"this_property": ["Our DFT code, r²SCAN single point with density of states (6 atoms, 507 k-points, 3,456-point k-mesh for the density of states, spin-polarised): 33 s on 16 vCPUs (AMD EPYC)."]}}